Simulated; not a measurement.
{"formula": "YPO", "space_group": "Pnma", "property": "Bader charges", "method": {"name": "r²SCAN, with Bader's analysis of the density", "program": "our DFT code", "known_error": "In our tests on over 100 crystals, our DFT code's and VASP's mean charges of an element differed by 0.01 e in the median, and by about 0.3 e at most, in perchlorates, where our DFT code's match a calculation with all the electrons."}, "notes": ["A Bader charge is not an oxidation state: in a salt it's usually smaller, and in an alloy it also counts how the atoms share the space.", "Our own script averages the atoms' charges, and gives any maximum of the density on a bond between two like atoms of a non-metal or metalloid to those atoms.", "Electrons between the atoms, as in an electride, count as an atom's unless the density has a maximum there."], "caution": "The crystal's structure or ground state is in some doubt; see the notes after the results.", "structure": {"cell": {"a": 15.286, "b": 3.365, "c": 3.387}, "sites": [["Y", "4c", 0.159, 0.25, 0.2326], ["P", "4c", 0.0005, 0.25, 0.725], ["O", "4c", 0.3082, 0.25, 0.2351]], "relaxed_in": "r²SCAN", "starting_structure": "a calculated one from the Alexandria database"}, "values": {"mean_charges_e": {"Y": 2.03, "P": -0.57, "O": -1.46}, "mean_basin_volumes_Å3": {"Y": 12.8, "P": 17.3, "O": 13.5}}, "ground_state": {"method": "r²SCAN", "program": "our DFT code", "energy_above_hull_meV_per_atom": 90, "magnetic_order": "none"}, "notes_on_the_results": {"notes": ["The remaining notes are on the crystal's structure and ground state.", "The ground state's bands, in r²SCAN, touch or overlap only slightly, and that functional can close a real gap."]}, "run_times": {"this_property": ["Our DFT code, r²SCAN single point with Bader charges (12 atoms, 216 k-points): 25 s on 4 vCPUs (Intel Xeon)."]}}